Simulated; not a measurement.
{"material": "YNi₃ on α-Ga₂O₃(0001)", "family": "contacts to zinc oxide and gallium oxide", "design": {"semiconductor": "alpha-Ga2O3", "face": "(0001)", "contact": "YNi3"}, "name": "YNi₃ on α-Ga₂O₃(0001)", "semiconductor": "alpha-Ga2O3", "semiconductor_face": "(0001)", "contact": "YNi3", "contact_structure": "relaxed from COD 2310248", "contact_space_group": "R-3m", "spin": "none, so any magnetic order is left out", "terminating_element": null, "segregated_element": null, "method": "Periodic cells of alternating semiconductor and contact, each with two interfaces and its own orientation of the contact, which takes the strain. The learned potential PET-MAD chose each cell's endings and arrangement. Our DFT code then relaxed all but the semiconductor's middle in r²SCAN (PAW, 480 eV). A barrier joins r²SCAN's Fermi level to the bulk's HSE06 band edges through the electrostatic potential in that middle, with spin–orbit coupling in the valence edge. It and the interface energy are means of the cell's two interfaces. The interface energy is against the bulk semiconductor and the strained contact, whose strain energy is the learned potential's, at the chemical potentials given, which are in the middle of any range that is left free, and against the pure element for any added atoms. That with no reservoir has each cell at the potentials that favour it least, of those that the two crystals allow. A relaxation has settled once its forces are under 0.12 eV/Å and the next step promises under 0.03 eV, or once they are under 0.35 eV/Å and two steps have gained under 0.03 eV.", "check_against_measurements": {"summary": "This method failed its comparison with measurements on such contacts. Against published electron barriers of 28 contacts on ZnO and β-Ga₂O₃, it was 0.57 eV off (root mean square), and 0.28 eV too low on average. The difference between two contacts was 0.75 eV off, which is worse than the 0.25 eV of predicting none, as it makes barriers vary with the metal far more than measured ones do. Compounds and interface energies are unchecked. That comparison came before the search was made to favour stoichiometric faces, and a rerun of most of its cases was still worse than predicting none. The calculated gaps of ZnO and β-Ga₂O₃ are only 2.50 and 4.19 eV, against a measured 3.35 (as quoted in Allen's thesis, University of Canterbury, 2008) and 4.88 (as quoted by Mock et al., Physical Review B 96, 245205, 2017), so hole barriers are probably too low. So these values are this method's, and aren't known to be a real contact's.", "properties": {}}, "notes": ["every interface is clean and at 0 K; the search lets the outer 3 to 4 Å of each crystal mix, which for a reactive metal can take up most or all of the contact, as that may be only 11 Å thick", "the search is short and can miss the lowest arrangement, and the barriers have no image lowering or band bending", "the k-mesh is shifted to leave out the zone's centre, so states at a band's very edge aren't sampled; a negative barrier means that the Fermi level lies in the band, and its size is rough", "VASP supplied the band edges' small steps from the k-mesh to the true extrema, and the spin–orbit shift", "in choosing the cells, any more or less O than a stoichiometric face has was priced at whichever end of the semiconductor's range of chemical potentials favours it least"], "caution": "Some of these results are doubtful; see the notes after them.", "electron_barrier_eV": -0.09, "hole_barrier_eV": 4.71, "hse06_band_gap_eV": 4.62, "interface_energy_J_per_m2": -3.46, "interface_energy_with_no_reservoir_J_per_m2": -0.62, "values_are": "means over the cells", "cells_without_a_result": 0, "barrier_standard_error_eV": 0.63, "barrier_standard_error_is": "from the difference between a cell's two interfaces", "chemical_potentials_against_the_elements_eV": {"Ga": -2.59, "O": -1.72, "Y": -0.72, "Ni": -0.24}, "cells": [{"contact_face": "(0001)", "contact_strains_percent": [1.1, 1.1], "area_angstrom2": 43.0, "formula": "Ga34Ni38O60Y17", "electron_barrier_eV": -0.41, "hole_barrier_eV": 5.03, "interface_energy_J_per_m2": -4.12, "rough_electron_barriers_at_the_semiconductors_upper_and_lower_faces_from_the_field_in_its_middle_eV": [0.34, -1.15], "depth_of_the_deepest_atom_whose_bonding_differs_from_the_bulks_angstrom": 3.6, "k_mesh": [6, 4, 1], "largest_force_eV_per_angstrom": 0.077, "relaxation_settled": true, "thickest_mixed_layer_angstrom": 1.5, "contact_atoms": 55, "contact_atoms_over_3.6_angstrom_from_the_semiconductors": 35, "structure_from_the_learned_potential": {"lattice_angstrom": [[4.984, 0.0, 0.0], [0.0, 8.633, 0.0], [-0.059, -2.28, 40.337]], "species": ["Ni", "Ni", "Ni", "Ni", "Ni", "Ni", "Y", "Y", "Ni", "Ni", "Y", "Y", "O", "O", "O", "O", "O", "O", "Y", "Ga", "Ga", "Ga", "O", "O", "O", "O", "O", "O", "Ga", "Ga", "Ga", "Ga", "O", "O", "O", "O", "O", "O", "Ga", "Ga", "Ga", "Ga", "O", "O", "O", "O", "O", "O", "Ga", "Ga", "Ga", "Ga", "O", "O", "O", "O", "O", "O", "Ga", "Ga", "Ga", "Ga", "O", "O", "O", "O", "O", "O", "Ga", "Ga", "Ga", "Ga", "O", "O", "O", "O", "O", "O", "Ga", "Ga", "Ga", "Ga", "O", "O", "O", "O", "O", "O", "Ga", "Ga", "Ga", "Ga", "O", "O", "O", "O", "O", "O", "Ga", "Ga", "Ga", "Y", "O", "O", "O", "O", "Y", "O", "O", "Ni", "Ni", "Y", "Y", "Ni", "Ni", "Ni", "Ni", "Ni", "Ni", "Ni", "Ni", "Y", "Y", "Ni", "Ni", "Ni", "Ni", "Ni", "Ni", "Ni", "Ni", "Y", "Y", "Ni", "Ni", "Y", "Y", "Ni", "Ni", "Ni", "Ni", "Ni", "Ni", "Ni", "Ni", "Y", "Y", "Ni", "Ni"], "cartesian_positions_angstrom": [[1.15, 3.601, -15.766], [2.398, 5.741, -15.724], [1.128, 7.903, -15.702], [3.592, 3.595, -15.66], [3.633, 7.889, -15.636], [4.826, 1.443, -15.619], [2.288, 1.333, -14.459], [4.865, 5.838, -14.094], [4.959, 3.033, -13.798], [2.313, 7.108, -13.714], [2.584, 3.85, -12.515], [4.765, 0.463, -12.524], [3.271, 5.877, -12.423], [0.818, 7.228, -12.429], [0.472, 4.353, -12.365], [1.71, 1.564, -12.219], [3.989, 2.386, -11.226], [3.365, 8.253, -10.971], [4.914, 5.995, -10.922], [2.562, 1.333, -10.506], [4.862, 2.848, -9.653], [2.599, 7.352, -9.526], [1.711, 2.878, -9.452], [1.673, 5.789, -9.353], [4.154, 4.477, -9.158], [1.626, 0.236, -9.063], [4.32, 7.072, -8.884], [3.948, 1.412, -8.839], [2.437, 4.343, -8.292], [0.016, 0.017, -8.04], [4.904, 5.762, -7.573], [2.541, 1.426, -7.46], [0.93, 4.293, -6.972], [3.178, 5.629, -6.817], [3.232, 3.055, -6.825], [0.787, 7.306, -6.778], [0.785, 1.357, -6.779], [3.465, 8.598, -6.706], [0.005, 2.907, -5.911], [2.47, 7.166, -5.866], [4.969, -0.008, -5.238], [2.511, 4.314, -5.348], [1.73, 8.508, -4.512], [4.214, 1.585, -4.54], [1.523, 2.882, -4.563], [4.249, 4.204, -4.568], [1.717, 5.858, -4.548], [3.998, 7.17, -4.516], [2.492, 1.439, -3.657], [0.0, 5.755, -3.657], [0.0, 2.878, -3.064], [2.492, 7.194, -3.064], [0.757, 4.445, -2.24], [3.249, 2.75, -2.24], [0.979, 1.439, -2.24], [3.249, 0.128, -2.24], [0.757, 7.066, -2.24], [3.471, 5.755, -2.24], [2.492, 4.316, -1.417], [0.0, 0.0, -1.417], [2.492, 1.439, -0.823], [0.0, 5.755, -0.823], [4.228, 1.311, 0.0], [1.736, 3.006, 0.0], [4.005, 4.316, 0.0], [1.736, 5.627, 0.0], [4.228, 7.322, 0.0], [1.513, 8.633, 0.0], [0.0, 2.878, 0.823], [2.492, 7.194, 0.823], [2.492, 4.316, 1.417], [4.984, 8.633, 1.417], [3.249, 5.884, 2.24], [0.757, 4.188, 2.24], [3.471, 2.878, 2.24], [0.757, 1.567, 2.24], [3.249, 8.505, 2.24], [0.979, 7.194, 2.24], [0.0, 5.755, 3.064], [2.492, 1.439, 3.064], [0.0, 2.878, 3.657], [2.492, 7.194, 3.657], [1.724, 2.778, 4.555], [4.189, 4.41, 4.593], [1.549, 5.743, 4.593], [4.252, 7.066, 4.475], [1.73, 0.093, 4.488], [3.995, 1.438, 4.473], [2.484, 4.327, 5.597], [4.966, 8.637, 5.232], [-0.008, 5.788, 5.819], [2.519, 1.383, 5.816], [0.79, 1.282, 6.591], [3.543, -0.012, 6.71], [3.087, 2.867, 6.893], [0.822, 4.325, 6.9], [0.876, 7.176, 6.946], [3.423, 5.709, 6.945], [4.879, 2.778, 7.297], [2.646, 7.275, 7.866], [0.178, 0.054, 8.006], [0.085, 5.527, 8.775], [4.667, 1.712, 8.888], [1.854, 0.182, 8.978], [4.265, 7.58, 9.206], [1.989, 6.368, 9.479], [2.491, 2.272, 9.383], [3.703, 4.109, 9.702], [1.163, 3.857, 9.804], [2.21, 7.848, 10.728], [4.846, 3.444, 11.043], [4.809, 0.33, 10.988], [2.396, 5.044, 11.18], [2.329, 0.641, 12.646], [3.554, 2.726, 12.796], [1.094, 2.731, 12.821], [3.544, 7.12, 12.797], [1.064, 7.11, 12.804], [4.824, 4.941, 12.893], [2.333, 1.965, 14.74], [4.802, 6.399, 14.731], [4.817, 0.605, 14.55], [2.314, 4.905, 14.64], [4.801, 3.433, 14.756], [2.316, 7.876, 14.728], [3.558, 2.764, 16.686], [1.078, 7.08, 16.66], [2.317, 0.595, 16.705], [4.808, 4.915, 16.662], [1.075, 2.763, 16.678], [3.551, 7.081, 16.663], [4.809, 0.604, 18.006], [2.317, 4.918, 18.032], [2.312, 2.046, 18.72], [4.809, 6.358, 18.698], [4.811, 3.48, 19.371], [2.312, 7.8, 19.34], [2.319, 3.49, 20.749], [4.802, 7.801, 20.726], [3.568, 1.318, 20.724], [1.068, 5.644, 20.754], [1.062, 1.319, 20.754], [3.56, 5.644, 20.733], [4.756, 0.576, 22.688], [2.357, 4.935, 22.688], [2.28, 7.803, 22.639], [4.842, 3.48, 22.762], [2.373, 2.037, 22.683], [4.769, 6.385, 22.722]]}, "structure_relaxed_in_r2scan": {"lattice_angstrom": [[4.984, 0.0, 0.0], [0.0, 8.633, 0.0], [-0.042, -2.307, 40.33]], "species": ["Ni", "Ni", "Ni", "Ni", "Ni", "Ni", "Y", "Y", "Ni", "Ni", "Y", "Y", "O", "O", "O", "O", "O", "O", "Y", "Ga", "Ga", "Ga", "O", "O", "O", "O", "O", "O", "Ga", "Ga", "Ga", "Ga", "O", "O", "O", "O", "O", "O", "Ga", "Ga", "Ga", "Ga", "O", "O", "O", "O", "O", "O", "Ga", "Ga", "Ga", "Ga", "O", "O", "O", "O", "O", "O", "Ga", "Ga", "Ga", "Ga", "O", "O", "O", "O", "O", "O", "Ga", "Ga", "Ga", "Ga", "O", "O", "O", "O", "O", "O", "Ga", "Ga", "Ga", "Ga", "O", "O", "O", "O", "O", "O", "Ga", "Ga", "Ga", "Ga", "O", "O", "O", "O", "O", "O", "Ga", "Ga", "Ga", "Y", "O", "O", "O", "O", "Y", "O", "O", "Ni", "Ni", "Y", "Y", "Ni", "Ni", "Ni", "Ni", "Ni", "Ni", "Ni", "Ni", "Y", "Y", "Ni", "Ni", "Ni", "Ni", "Ni", "Ni", "Ni", "Ni", "Y", "Y", "Ni", "Ni", "Y", "Y", "Ni", "Ni", "Ni", "Ni", "Ni", "Ni", "Ni", "Ni", "Y", "Y", "Ni", "Ni"], "cartesian_positions_angstrom": [[1.123, 3.636, -15.832], [2.382, 5.769, -15.755], [1.091, 7.926, -15.745], [3.569, 3.623, -15.703], [3.628, 7.918, -15.658], [4.793, 1.47, -15.663], [2.255, 1.357, -14.5], [4.851, 5.871, -14.111], [4.944, 3.08, -13.859], [2.303, 7.147, -13.729], [2.59, 3.832, -12.541], [4.749, 0.493, -12.553], [3.248, 5.852, -12.397], [0.791, 7.259, -12.419], [0.489, 4.358, -12.367], [1.719, 1.542, -12.212], [3.979, 2.396, -11.207], [3.379, 8.26, -10.974], [4.909, 5.986, -10.965], [2.56, 1.326, -10.518], [4.868, 2.848, -9.659], [2.597, 7.337, -9.564], [1.714, 2.853, -9.408], [1.651, 5.785, -9.314], [4.168, 4.472, -9.117], [1.646, 0.221, -9.042], [4.305, 7.077, -8.877], [3.97, 1.415, -8.817], [2.437, 4.334, -8.293], [0.02, 0.01, -8.047], [4.918, 5.752, -7.614], [2.541, 1.42, -7.476], [0.95, 4.303, -6.921], [3.203, 5.622, -6.787], [3.232, 3.039, -6.787], [0.781, 7.3, -6.755], [0.791, 1.337, -6.742], [3.469, 8.607, -6.677], [0.007, 2.902, -5.915], [2.478, 7.162, -5.879], [4.976, -0.01, -5.251], [2.51, 4.314, -5.359], [1.73, 8.498, -4.479], [4.224, 1.579, -4.502], [1.519, 2.888, -4.527], [4.243, 4.197, -4.532], [1.728, 5.862, -4.517], [3.998, 7.177, -4.484], [2.492, 1.439, -3.657], [0.0, 5.755, -3.657], [0.0, 2.878, -3.064], [2.492, 7.194, -3.064], [0.757, 4.445, -2.24], [3.249, 2.75, -2.24], [0.979, 1.439, -2.24], [3.249, 0.128, -2.24], [0.757, 7.066, -2.24], [3.471, 5.755, -2.24], [2.492, 4.316, -1.417], [0.0, 0.0, -1.417], [2.492, 1.439, -0.823], [0.0, 5.755, -0.823], [4.228, 1.311, 0.0], [1.736, 3.006, 0.0], [4.005, 4.316, 0.0], [1.736, 5.627, 0.0], [4.228, 7.322, 0.0], [1.513, 8.633, 0.0], [0.0, 2.878, 0.823], [2.492, 7.194, 0.823], [2.492, 4.316, 1.417], [4.984, 8.633, 1.417], [3.249, 5.884, 2.24], [0.757, 4.188, 2.24], [3.471, 2.878, 2.24], [0.757, 1.567, 2.24], [3.249, 8.505, 2.24], [0.979, 7.194, 2.24], [0.0, 5.755, 3.064], [2.492, 1.439, 3.064], [0.0, 2.878, 3.657], [2.492, 7.194, 3.657], [1.733, 2.783, 4.514], [4.194, 4.439, 4.531], [1.552, 5.741, 4.557], [4.257, 7.08, 4.44], [1.727, 0.106, 4.463], [3.999, 1.43, 4.436], [2.498, 4.341, 5.625], [4.972, 8.642, 5.258], [-0.004, 5.797, 5.8], [2.518, 1.408, 5.828], [0.78, 1.327, 6.588], [3.538, 0.001, 6.671], [3.142, 2.903, 6.81], [0.81, 4.352, 6.863], [0.855, 7.231, 6.857], [3.406, 5.732, 6.882], [4.889, 2.808, 7.392], [2.631, 7.291, 7.839], [0.17, 0.082, 8.003], [0.051, 5.53, 8.763], [4.618, 1.684, 8.903], [1.856, 0.184, 8.899], [4.239, 7.576, 9.149], [1.978, 6.342, 9.403], [2.487, 2.199, 9.579], [3.68, 4.084, 9.629], [1.145, 3.818, 9.689], [2.232, 7.834, 10.685], [4.842, 3.396, 10.991], [4.808, 0.246, 11.05], [2.374, 5.028, 11.13], [2.331, 0.608, 12.632], [3.534, 2.688, 12.751], [1.103, 2.682, 12.782], [3.555, 7.071, 12.767], [1.066, 7.068, 12.778], [4.816, 4.909, 12.836], [2.335, 1.955, 14.706], [4.802, 6.362, 14.695], [4.818, 0.576, 14.566], [2.309, 4.893, 14.618], [4.79, 3.415, 14.707], [2.322, 7.867, 14.691], [3.559, 2.757, 16.653], [1.078, 7.073, 16.619], [2.317, 0.592, 16.672], [4.806, 4.903, 16.618], [1.073, 2.756, 16.639], [3.554, 7.074, 16.624], [4.807, 0.6, 17.979], [2.316, 4.917, 17.997], [2.308, 2.045, 18.685], [4.812, 6.352, 18.655], [4.811, 3.475, 19.343], [2.312, 7.794, 19.3], [2.32, 3.489, 20.71], [4.799, 7.79, 20.685], [3.564, 1.308, 20.683], [1.064, 5.637, 20.728], [1.06, 1.312, 20.728], [3.56, 5.64, 20.692], [4.733, 0.575, 22.645], [2.373, 4.926, 22.658], [2.268, 7.799, 22.586], [4.847, 3.485, 22.723], [2.388, 2.062, 22.641], [4.756, 6.374, 22.686]]}}, {"contact_face": "(0001)", "contact_strains_percent": [1.1, 1.1], "area_angstrom2": 43.0, "formula": "Ga37Ni38O61Y16", "electron_barrier_eV": 0.23, "hole_barrier_eV": 4.4, "interface_energy_J_per_m2": -2.8, "rough_electron_barriers_at_the_semiconductors_upper_and_lower_faces_from_the_field_in_its_middle_eV": [-0.78, 1.23], "depth_of_the_deepest_atom_whose_bonding_differs_from_the_bulks_angstrom": 3.7, "k_mesh": [6, 4, 1], "largest_force_eV_per_angstrom": 0.096, "relaxation_settled": true, "thickest_mixed_layer_angstrom": 1.1, "contact_atoms": 54, "contact_atoms_over_3.6_angstrom_from_the_semiconductors": 38, "structure_from_the_learned_potential": {"lattice_angstrom": [[4.984, 0.0, 0.0], [0.0, 8.633, 0.0], [1.892, -1.606, 41.132]], "species": ["Ni", "Ni", "Ni", "Ni", "Ni", "Ni", "Y", "Y", "Ni", "Ni", "O", "Y", "Y", "Ga", "Ga", "O", "O", "O", "O", "O", "O", "Ga", "Ga", "Ga", "Ga", "O", "O", "O", "O", "O", "O", "Ga", "Ga", "Ga", "Ga", "O", "O", "O", "O", "O", "O", "Ga", "Ga", "Ga", "Ga", "O", "O", "O", "O", "O", "O", "Ga", "Ga", "Ga", "Ga", "O", "O", "O", "O", "O", "O", "Ga", "Ga", "Ga", "Ga", "O", "O", "O", "O", "O", "O", "Ga", "Ga", "Ga", "Ga", "O", "O", "O", "O", "O", "O", "Ga", "Ga", "Ga", "Ga", "O", "O", "O", "O", "O", "O", "Ga", "Ga", "Ga", "Ga", "O", "O", "O", "O", "O", "O", "Ga", "Ga", "Ga", "Y", "O", "O", "Y", "O", "O", "O", "O", "Ni", "Ni", "Y", "Y", "Ni", "Ni", "Ni", "Ni", "Ni", "Ni", "Ni", "Ni", "Y", "Y", "Ni", "Ni", "Ni", "Ni", "Ni", "Ni", "Ni", "Ni", "Y", "Y", "Ni", "Ni", "Y", "Y", "Ni", "Ni", "Ni", "Ni", "Ni", "Ni", "Ni", "Ni", "Y", "Y", "Ni", "Ni"], "cartesian_positions_angstrom": [[0.106, 1.448, -16.44], [1.277, 7.877, -16.406], [3.84, 3.656, -16.402], [1.295, 3.621, -16.396], [2.526, 5.776, -16.372], [3.783, 7.886, -16.298], [2.642, 1.486, -15.091], [0.012, 5.727, -14.905], [2.543, 4.337, -14.434], [0.03, 8.596, -14.343], [1.548, 0.78, -13.427], [2.494, 7.388, -13.01], [0.225, 2.722, -12.938], [2.591, 4.361, -12.11], [4.926, 8.587, -11.918], [3.348, 5.93, -11.34], [0.792, 4.217, -11.338], [3.469, 2.826, -11.32], [0.978, 7.161, -11.277], [3.2, 8.54, -11.164], [0.726, 1.515, -11.125], [0.027, 5.728, -10.389], [2.485, 1.47, -10.322], [4.967, 2.861, -9.806], [2.507, 7.203, -9.805], [4.221, 4.438, -9.044], [1.535, 5.746, -9.037], [1.728, 2.771, -9.007], [4.245, 7.064, -9.004], [3.991, 1.446, -8.958], [1.729, 0.118, -8.959], [2.494, 4.319, -8.143], [0.001, -0.002, -8.121], [4.984, 5.764, -7.549], [2.493, 1.431, -7.514], [3.244, 5.628, -6.764], [0.973, 4.318, -6.765], [3.25, 3.014, -6.749], [0.763, 7.318, -6.743], [3.478, 8.622, -6.732], [0.754, 1.318, -6.736], [0.0, 2.885, -5.895], [2.492, 7.188, -5.893], [4.983, 0.0, -5.288], [2.493, 4.315, -5.301], [1.738, 8.506, -4.496], [4.223, 1.572, -4.497], [1.515, 2.877, -4.5], [4.231, 4.192, -4.502], [1.734, 5.881, -4.502], [4.006, 7.188, -4.497], [2.492, 1.439, -3.657], [0.0, 5.755, -3.657], [0.0, 2.878, -3.064], [2.492, 7.194, -3.064], [0.757, 4.445, -2.24], [3.249, 2.75, -2.24], [0.979, 1.439, -2.24], [3.249, 0.128, -2.24], [0.757, 7.066, -2.24], [3.471, 5.755, -2.24], [2.492, 4.316, -1.417], [0.0, 0.0, -1.417], [2.492, 1.439, -0.823], [0.0, 5.755, -0.823], [4.228, 1.311, 0.0], [1.736, 3.006, 0.0], [4.005, 4.316, 0.0], [1.736, 5.627, 0.0], [4.228, 7.322, 0.0], [1.513, 8.633, 0.0], [0.0, 2.878, 0.823], [2.492, 7.194, 0.823], [2.492, 4.316, 1.417], [4.984, 8.633, 1.417], [3.249, 5.884, 2.24], [0.757, 4.188, 2.24], [3.471, 2.878, 2.24], [0.757, 1.567, 2.24], [3.249, 8.505, 2.24], [0.979, 7.194, 2.24], [0.0, 5.755, 3.064], [2.492, 1.439, 3.064], [0.0, 2.878, 3.657], [2.492, 7.194, 3.657], [1.727, 2.764, 4.582], [4.155, 4.42, 4.549], [1.508, 5.779, 4.532], [4.213, 7.116, 4.535], [1.752, 0.102, 4.532], [4.079, 1.407, 4.572], [2.444, 4.37, 5.52], [5.038, 8.591, 5.436], [-0.081, 5.81, 5.804], [2.561, 1.355, 5.784], [0.843, 4.432, 6.718], [0.89, 1.24, 6.792], [0.686, 7.241, 6.88], [3.208, 2.851, 6.855], [3.434, 0.056, 6.995], [3.307, 5.635, 6.899], [0.057, 2.833, 7.081], [2.323, 6.987, 7.916], [4.816, 8.411, 8.356], [2.386, 1.841, 8.785], [0.531, 2.981, 8.906], [1.545, 8.413, 9.095], [4.565, 5.058, 8.868], [3.853, 7.08, 9.302], [1.574, 5.761, 9.34], [4.132, 0.963, 9.724], [3.228, 3.602, 9.845], [1.982, 4.319, 10.99], [4.332, 8.319, 11.09], [1.932, 7.144, 11.01], [4.636, 2.581, 11.15], [2.001, 2.748, 12.842], [0.702, 4.912, 12.863], [4.458, 7.003, 12.942], [0.71, 0.535, 12.919], [3.197, 0.579, 12.943], [3.214, 4.907, 12.921], [4.437, 5.564, 14.856], [1.94, 1.323, 14.815], [1.95, 7.036, 14.656], [4.44, 2.721, 14.678], [1.929, 4.163, 14.837], [4.439, 8.459, 14.86], [3.176, 4.871, 16.783], [0.696, 0.565, 16.765], [0.701, 4.874, 16.785], [3.189, 0.566, 16.763], [4.438, 7.036, 16.777], [1.94, 2.728, 16.774], [1.944, 7.035, 18.105], [4.435, 2.722, 18.115], [4.431, 5.597, 18.81], [1.944, 1.282, 18.802], [1.946, 4.16, 19.468], [4.434, 8.474, 19.436], [0.699, 6.321, 20.822], [3.197, 2.002, 20.837], [3.188, 6.321, 20.853], [0.693, 2.003, 20.829], [4.439, 4.16, 20.85], [1.941, 8.467, 20.833], [1.891, 7.012, 22.793], [4.457, 2.723, 22.793], [4.409, 8.47, 22.756], [1.972, 4.162, 22.833], [4.491, 5.62, 22.805], [1.934, 1.285, 22.774]]}, "structure_relaxed_in_r2scan": {"lattice_angstrom": [[4.984, 0.0, 0.0], [0.0, 8.633, 0.0], [1.897, -1.616, 41.107]], "species": ["Ni", "Ni", "Ni", "Ni", "Ni", "Ni", "Y", "Y", "Ni", "Ni", "O", "Y", "Y", "Ga", "Ga", "O", "O", "O", "O", "O", "O", "Ga", "Ga", "Ga", "Ga", "O", "O", "O", "O", "O", "O", "Ga", "Ga", "Ga", "Ga", "O", "O", "O", "O", "O", "O", "Ga", "Ga", "Ga", "Ga", "O", "O", "O", "O", "O", "O", "Ga", "Ga", "Ga", "Ga", "O", "O", "O", "O", "O", "O", "Ga", "Ga", "Ga", "Ga", "O", "O", "O", "O", "O", "O", "Ga", "Ga", "Ga", "Ga", "O", "O", "O", "O", "O", "O", "Ga", "Ga", "Ga", "Ga", "O", "O", "O", "O", "O", "O", "Ga", "Ga", "Ga", "Ga", "O", "O", "O", "O", "O", "O", "Ga", "Ga", "Ga", "Y", "O", "O", "Y", "O", "O", "O", "O", "Ni", "Ni", "Y", "Y", "Ni", "Ni", "Ni", "Ni", "Ni", "Ni", "Ni", "Ni", "Y", "Y", "Ni", "Ni", "Ni", "Ni", "Ni", "Ni", "Ni", "Ni", "Y", "Y", "Ni", "Ni", "Y", "Y", "Ni", "Ni", "Ni", "Ni", "Ni", "Ni", "Ni", "Ni", "Y", "Y", "Ni", "Ni"], "cartesian_positions_angstrom": [[0.117, 1.448, -16.409], [1.274, 7.871, -16.367], [3.838, 3.662, -16.359], [1.281, 3.627, -16.36], [2.508, 5.777, -16.336], [3.783, 7.868, -16.28], [2.658, 1.496, -15.111], [0.019, 5.718, -14.883], [2.532, 4.364, -14.398], [0.062, 8.591, -14.331], [1.647, 0.856, -13.393], [2.485, 7.42, -13.029], [0.268, 2.694, -12.965], [2.598, 4.368, -12.092], [4.918, 8.574, -11.926], [3.332, 5.927, -11.268], [0.793, 4.191, -11.269], [3.469, 2.835, -11.266], [0.986, 7.158, -11.23], [3.209, 8.535, -11.112], [0.722, 1.501, -11.093], [0.031, 5.722, -10.386], [2.482, 1.468, -10.328], [4.963, 2.869, -9.844], [2.506, 7.193, -9.828], [4.228, 4.435, -8.99], [1.529, 5.751, -8.985], [1.717, 2.759, -8.964], [4.235, 7.06, -8.955], [3.992, 1.459, -8.921], [1.735, 0.108, -8.918], [2.493, 4.312, -8.155], [-0.004, 0.002, -8.141], [4.983, 5.763, -7.56], [2.488, 1.429, -7.533], [3.248, 5.622, -6.724], [0.972, 4.323, -6.725], [3.24, 3.009, -6.712], [0.754, 7.315, -6.703], [3.475, 8.631, -6.698], [0.757, 1.312, -6.7], [-0.003, 2.883, -5.904], [2.491, 7.188, -5.903], [4.983, -0.001, -5.304], [2.491, 4.315, -5.314], [1.732, 8.503, -4.465], [4.228, 1.568, -4.466], [1.512, 2.882, -4.469], [4.226, 4.189, -4.472], [1.738, 5.879, -4.47], [4.004, 7.193, -4.466], [2.492, 1.439, -3.657], [0.0, 5.755, -3.657], [0.0, 2.878, -3.064], [2.492, 7.194, -3.064], [0.757, 4.445, -2.24], [3.249, 2.75, -2.24], [0.979, 1.439, -2.24], [3.249, 0.128, -2.24], [0.757, 7.066, -2.24], [3.471, 5.755, -2.24], [2.492, 4.316, -1.417], [0.0, 0.0, -1.417], [2.492, 1.439, -0.823], [0.0, 5.755, -0.823], [4.228, 1.311, 0.0], [1.736, 3.006, 0.0], [4.005, 4.316, 0.0], [1.736, 5.627, 0.0], [4.228, 7.322, 0.0], [1.513, 8.633, 0.0], [0.0, 2.878, 0.823], [2.492, 7.194, 0.823], [2.492, 4.316, 1.417], [4.984, 8.633, 1.417], [3.249, 5.884, 2.24], [0.757, 4.188, 2.24], [3.471, 2.878, 2.24], [0.757, 1.567, 2.24], [3.249, 8.505, 2.24], [0.979, 7.194, 2.24], [0.0, 5.755, 3.064], [2.492, 1.439, 3.064], [0.0, 2.878, 3.657], [2.492, 7.194, 3.657], [1.741, 2.764, 4.525], [4.154, 4.428, 4.5], [1.508, 5.771, 4.491], [4.221, 7.111, 4.502], [1.744, 0.106, 4.501], [4.071, 1.404, 4.514], [2.445, 4.366, 5.522], [5.029, 8.596, 5.456], [-0.087, 5.807, 5.805], [2.571, 1.359, 5.77], [0.839, 4.412, 6.666], [0.917, 1.27, 6.74], [0.706, 7.236, 6.822], [3.211, 2.857, 6.819], [3.514, 0.087, 6.892], [3.292, 5.612, 6.848], [0.048, 2.829, 7.093], [2.275, 6.914, 7.932], [4.791, 8.404, 8.358], [2.366, 1.843, 8.793], [0.519, 2.982, 8.884], [1.534, 8.408, 9.037], [4.549, 5.036, 8.932], [3.796, 7.055, 9.154], [1.537, 5.77, 9.323], [4.119, 0.951, 9.698], [3.202, 3.582, 9.859], [1.95, 4.274, 11.033], [4.383, 8.405, 11.144], [1.96, 7.146, 11.035], [4.59, 2.575, 11.211], [1.984, 2.722, 12.873], [0.67, 4.907, 12.874], [4.461, 6.985, 12.927], [0.74, 0.524, 12.954], [3.191, 0.574, 12.982], [3.199, 4.897, 12.946], [4.43, 5.561, 14.866], [1.94, 1.328, 14.845], [1.944, 7.03, 14.691], [4.434, 2.712, 14.728], [1.918, 4.166, 14.848], [4.443, 8.424, 14.867], [3.171, 4.86, 16.795], [0.693, 0.552, 16.77], [0.689, 4.862, 16.794], [3.192, 0.552, 16.766], [4.434, 7.02, 16.789], [1.935, 2.72, 16.786], [1.939, 7.024, 18.114], [4.429, 2.713, 18.135], [4.422, 5.586, 18.817], [1.943, 1.273, 18.804], [1.94, 4.156, 19.482], [4.432, 8.463, 19.43], [0.688, 6.312, 20.814], [3.192, 1.991, 20.849], [3.184, 6.312, 20.861], [0.687, 1.992, 20.828], [4.426, 4.154, 20.858], [1.942, 8.462, 20.826], [1.866, 7.003, 22.793], [4.478, 2.715, 22.797], [4.397, 8.473, 22.73], [1.99, 4.154, 22.835], [4.529, 5.644, 22.811], [1.919, 1.273, 22.787]]}}], "notes_on_the_results": {"notes": ["in cells 1 and 2 one or more of the contact's atoms have at least four O neighbours, as in their oxide, which the mixed layer's thickness can miss; the barrier is that of this reacted interface", "in cells 1 and 2 the two interfaces together hold much more O than the semiconductor's formula gives, as the search could add and remove atoms; a real contact with less O to draw on could have another barrier", "at electron barriers under 0.27 eV the Fermi level is inside r²SCAN's own conduction band, whose electrons may hold the barrier up", "a negative interface energy may mean that the two crystals gain by reacting, or may come from where a free chemical potential was put in its range. The barrier is that of the arrangements found, and another search could give a different one", "the search could add or remove atoms at the chemical potentials given, as if from a reservoir, and the interface energy includes what that gained; had the two crystals been their only source, with pure elements left over, the same cells would give −0.62 J/m², or less if those elements reacted in turn"]}, "run_times": ["structure search with the learned potential PET-MAD, 4 runs (140 to 152 atoms): 770 to 1,171 s each on 16 vCPUs (AMD EPYC).", "r²SCAN relaxation in our DFT code, 2 runs (149 to 152 atoms): 338 to 369 s each on 16 vCPUs (AMD EPYC).", "r²SCAN single point in our DFT code (149 atoms): 1,236 s on 16 vCPUs (AMD EPYC).", "r²SCAN single point in our DFT code (152 atoms): 265 s on 16 vCPUs (AMD EPYC)."]}